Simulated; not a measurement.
{"formula": "Cu2MgSiSe2S2", "space_group": "Fmm2", "property": "point defect", "of": {"defect": "Al on Si's site"}, "method": {"name": "HSE06 supercell at one k-point, with the atoms held where r²SCAN left them after a search in PBEsol, and corrected for its size", "program": "VASP 6.6.1, with our DFT code for the band gap and the permittivities, and pydefect 0.10.1 for the correction"}, "notes": ["Charges from +1 to −1 were calculated, in a supercell of 48 atoms whose images lie 10.2 Å apart. There, at one mean-value k-point, away from Γ, VASP relaxed eight defect structures with PBEsol, and then, with r²SCAN, the best at each charge that the defect held. A relaxation stops, often at its first step in the second functional, once it is predicted to gain under 4 meV more in the first or 8 meV in the second, and that gain is counted. One that runs out of steps may have up to 50 meV left. The size correction (after Kumagai and Oba) uses a static permittivity of 8.5 to 8.9 by axis.", "Only the nearest neighbours are listed, so longer bonds may be left out.", "The remaining notes are on the crystal's structure and ground state.", "r²SCAN puts Cu's and Ag's filled d levels too high, so such a compound's gap is typically 0.6 to 1.1 eV too narrow, and can close."], "caution": "Some of these results are doubtful; see the notes after them.", "structure": {"cell": {"a": 7.811, "b": 7.832, "c": 10.548}, "sites": [["Cu", "8b", 0.25, 0.25, 0], ["Mg", "4a", 0, 0, 0.2234], ["Si", "4a", 0, 0, 0.7328], ["Se", "8c", 0, 0.2318, 0.864], ["S", "8d", 0.2214, 0, 0.6101]], "relaxed_in": "r²SCAN", "starting_structure": "a calculated one from the Open Quantum Materials Database"}, "values": {"host_band_gap_eV": 2.41, "stable_charges": [0, -1], "transition_levels": [{"charges": "0/-1", "above_valence_band_eV": null, "below_conduction_band_eV": null}]}, "ground_state": {"method": "r²SCAN", "program": "our DFT code", "energy_above_hull_meV_per_atom": 25, "magnetic_order": "none"}, "notes_on_the_results": {"notes": ["VASP then ran HSE06 on two of the defect's structures and on the perfect cell, with the atoms held. Those are the states that were stable in r²SCAN or might become so, and the hybrid hasn't tested any other charge. The valence-band top is the perfect cell's highest level, moved by r²SCAN's step from its k-point to the true top, and the gap of 2.4 eV is HSE06's by our DFT code.", "A carrier is widely spread in the hybrid. In so small a cell its exchange with itself and the size correction then make its level too deep, so that isn't settled. In our tests such acceptors came out 0.15 to 0.35 eV deeper than measured.", "As the Fermi level rises through the gap, the defect's charge goes from 0 to −1. (0/−1) isn't settled, and came out 0.27 eV above the valence-band top and 2.14 eV below the conduction-band bottom. No positive state was found to be stable in the gap.", "Counting from the valence-band top, the study from r²SCAN's energies, in the same gap, has (0/−1) shallow, about 0.14 eV from the valence-band top by a hydrogen-like model.", "At a charge of −1, it has 2 S at 2.25 Å and 2 Se at 2.36 Å, where Si had 2 S at 2.16 Å and 2 Se at 2.28 Å. At a charge of 0, with one unpaired electron, it has 2 S at 2.25 Å and 2 Se at 2.37 Å, where Si had 2 S at 2.16 Å and 2 Se at 2.28 Å.", "At a charge of 0 a carrier has a wide orbital, which in so small a cell gains up to 0.14 eV too much by exchange with itself, so it may be bound that much less.", "HSE06 often makes so wide a gap too narrow, by a few tenths of an eV or, in the widest, by over 2 eV, so levels may lie further from one edge or both than is given, and one just inside the true gap may be missed."], "on_the_method": {"known_error": "Only two deep acceptors' levels were checked, which were 0.06 and 0.13 eV deeper than measured."}}, "run_times": {"this_property": ["Our DFT code, r²SCAN single point (8 atoms, 4×4×4 k-mesh): 8 s on 4 vCPUs (AMD EPYC).", "Our DFT code, HSE06 single point with band energies (8 atoms, 4×4×4 k-mesh, bands at 3 k-points): 46 s on 16 vCPUs (AMD EPYC).", "Our DFT code, r²SCAN single point with band energies (8 atoms, 128 k-points, bands at 4 k-points): 9 s on 4 vCPUs (AMD EPYC).", "Our DFT code, r²SCAN DFPT Γ-point phonons, permittivity and Born charges with their ground state (8 atoms, 96 k-points, further k-points of its own for the field's response): 42 s on 16 vCPUs (AMD EPYC).", "pydefect, finite-size charge corrections, 8 runs: 2 to 3 s each on 4 vCPUs (AMD EPYC), summing to 20 s.", "Its runs, timed or not, include those on the perfect crystal, and the semilocal search for the defect's structures."]}}